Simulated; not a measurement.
{"formula": "KAg11V4O16", "space_group": "Pbca", "property": "a calculation that gave no result", "of": "relaxed structure and ground state", "method": {"name": "rVV10", "program": "VASP 6.6.1", "in_general": "The crystal is relaxed with density functional theory in VASP, a plane-wave PAW code, using rVV10, a nonlocal van der Waals functional, with spin. DFT starts from a learned potential's guess (PET-MAD or PET-OMat) where that lies near the starting structure, and from the starting structure too where the guess goes far. A few collinear magnetic orders are tried wherever a moment survives, and the relaxation keeps the starting symmetry unless such an order lowers it. All this is at 0 K, for perfectly ordered crystals, without zero-point energy, spin–orbit coupling or a Hubbard U. VASP gives the energies, forces and stresses, and our own optimiser moves the atoms and the cell, with the stress corrected for the finite cutoff."}, "notes": ["Its times may leave out other runs that it had begun."], "structure": {"relaxed_in": null, "starting_structure": "a measured one from the Crystallography Open Database", "before_relaxation": {"space_group": "Pbca", "cell": {"a": 10.545, "b": 16.533, "c": 10.629}, "sites": [["K", "4a", 0, 0, 0], ["Ag", "4b", 0, 0, 0.5], ["Ag", "8c", 0.0185, 0.133, 0.2771], ["Ag", "8c", 0.0263, 0.632, 0.7862], ["Ag", "8c", 0.2149, 0.6259, 0.9903], ["Ag", "8c", 0.2156, 0.1233, 0.4781], ["Ag", "8c", 0.2449, 0.2462, 0.7547], ["V", "8c", 0.0012, 0.2316, 0.9866], ["V", "8c", 0.2405, 0.001, 0.7363], ["O", "8c", 0.0813, 0.6674, 0.421], ["O", "8c", 0.0836, 0.0002, 0.6836], ["O", "8c", 0.0892, 0.2055, 0.5844], ["O", "8c", 0.104, 0.1804, 0.8909], ["O", "8c", 0.104, 0.7136, 0.1089], ["O", "8c", 0.185, 0.0844, 0.1836], ["O", "8c", 0.1846, 0.5846, 0.6779], ["O", "8c", 0.2436, 0.0029, 0.8977]]}}, "notes_on_the_results": {"notes": ["It was stopped before it finished."]}, "run_times": {"this_calculation": ["The learned potential PET-OMat, first guess at the structure, which DFT may not use (128 atoms): 26 s on 4 vCPUs (AMD EPYC).", "VASP, rVV10 single point, 8 runs (128 atoms): from 75 min (4 k-points, spin-polarised, light settings) to 6.3 h (18 k-points) on 32 vCPUs, summing to 23 h.", "The learned potential PET-OMat, finite-difference Hessian to precondition DFT's relaxation, 3 runs (128 atoms): 36 to 54 s each on 4 vCPUs (AMD EPYC), summing to 2.2 min.", "VASP, rVV10 relaxation, unfinished (128 atoms, 8 k-points): 10 h on 32 vCPUs (AMD EPYC).", "VASP, rVV10 relaxation, 2 runs (128 atoms): 5.5 h (8 k-points, 3 steps) and 5.7 h (4 k-points, 6 steps) on 32 vCPUs (AMD EPYC).", "VASP, rVV10 single point with band energies, unfinished, 2 runs (128 atoms, 18 k-points): 6.6 to 10 h each on 32 vCPUs (AMD EPYC).", "VASP, check of an input that wasn't run, unfinished: 2 s on 32 vCPUs (Intel Xeon).", "Together these used 1933 vCPU-hours."]}}